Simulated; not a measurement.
{"formula": "NaCuGaF6", "space_group": "C2/c", "property": "electric field gradients and quadrupole couplings", "method": {"name": "r²SCAN+U (U = 3 eV on Cu)", "program": "dft", "known_error": "In our tests on 74 crystals, none a known magnet or with a U, 83 quadrupole couplings lay typically 10% from the measured ones, but small ones can be far off, and in four salts with nearly degenerate d orbitals Fe's Mössbauer splittings were mostly 1.6 to 3 times too large."}, "notes": ["The gradients are for atoms at rest. Vzz is the tensor's principal value of largest size. A coupling is the size of eQVzz/h, for the isotope's tabulated quadrupole moment Q (Stone, IAEA, INDC(NDS)-0833, 2021). A site's number counts its element's sites in the structure's order.", "The gradients are those of the magnetic state, whose order, uneven filling of the orbitals or slight distortion can give a site a gradient or an asymmetry that the structure's symmetry forbids. Where it makes a site's atoms differ, the largest is given. An NQR line leaves out the hyperfine field of that order, which would split it.", "The remaining notes are on the crystal's structure and ground state.", "In our tests on five chlorides and bromides, the gap in r²SCAN with a U was up to 1.5 eV too narrow. We have tested no fluoride, whose gap may be several eV too narrow.", "r²SCAN+U can choose the wrong magnetic order, or give one to a crystal that really has none.", "With a U, an order of the d orbitals can distort a crystal far more than it really does."], "caution": "Some of these results are doubtful; see the notes after them.", "structure": {"cell": {"a": 5.086, "b": 9.133, "c": 9.652, "beta": 91.06}, "sites": [["Na", "4a", 0, 0, 0], ["Cu", "4e", 0, 0.3322, 0.25], ["Ga", "4e", 0, 0.6634, 0.25], ["F", "8f", 0.1435, 0.4864, 0.6415], ["F", "8f", 0.1781, 0.1841, 0.6469], ["F", "8f", 0.1984, 0.1766, 0.1357]], "relaxed_in": "r²SCAN+U (U = 3 eV on Cu)", "starting_structure": "a calculated one from the Alexandria database"}, "values": {"sites": {"Na": {"Vzz_1e21_V_per_m2": 0.5, "asymmetry": 0.41, "isotope": "23Na", "quadrupole_coupling_size_MHz": 1.26, "highest_NQR_line_MHz": 0.647}, "Cu": {"Vzz_1e21_V_per_m2": 29.9, "asymmetry": 0.07, "Vzz_axis": "towards a neighbouring F", "isotope": "63Cu", "quadrupole_coupling_size_MHz": 159, "highest_NQR_line_MHz": 79.6}, "Ga": {"Vzz_1e21_V_per_m2": -2.29, "asymmetry": 0.68, "isotope": "69Ga", "quadrupole_coupling_size_MHz": 9.48, "highest_NQR_line_MHz": 5.09}, "F1": {"Vzz_1e21_V_per_m2": -7.63, "asymmetry": 0.99}, "F2": {"Vzz_1e21_V_per_m2": -9.03, "asymmetry": 0.66}, "F3": {"Vzz_1e21_V_per_m2": -7.57, "asymmetry": 0.99}}}, "ground_state": {"method": "r²SCAN+U", "program": "dft", "energy_above_hull_meV_per_atom": 10, "magnetic_order": "ferromagnetic", "kind_of_order_is_decided_in_this_method": false}, "notes_on_the_results": {"notes": ["By Löwdin's projections, Cu's d orbitals hold 9.14 electrons, and dxy + dx²−y² − (dxz + dyz)/2 − dz² is +0.82, with z along the axis of Vzz. These counts move charge from anions to cations, so they compare only between sites with like neighbours, and to about 0.03 electron. A positive imbalance makes Vzz more positive, but uneven p orbitals, which aren't counted, often outweigh it.", "Where the asymmetry is near 1, Vzz's sign and axis say little.", "The remaining notes are on the crystal's structure and ground state.", "The crystal's relaxation began in space group P-31c with 18 atoms in the primitive cell, and didn't keep that symmetry.", "The magnetic order is undecided, since the lowest states are too close to rank with confidence.", "The electrons with a U may settle in several states, and this is the lowest that a search found in this cell."]}, "run_times": {"this_property": ["r²SCAN+U single point with electric field gradients (18 atoms, 160 k-points, spin-polarised): 29 s on 16 vCPUs (Intel Xeon).", "r²SCAN+U single point (18 atoms, 160 k-points, spin-polarised): 50 s on 16 vCPUs (Intel Xeon).", "Together these used 21 vCPU-minutes."]}}